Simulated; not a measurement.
{"formula": "BaMnO3", "space_group": "P6_3cm", "property": "electric field gradients and quadrupole couplings", "method": {"name": "r²SCAN+U (U = 1.7 eV on Mn)", "program": "dft", "known_error": "In our tests on 74 crystals, none a known magnet or with a U, 83 quadrupole couplings lay typically 10% from the measured ones, but small ones can be far off, and in four salts with nearly degenerate d orbitals Fe's Mössbauer splittings were mostly 1.6 to 3 times too large."}, "notes": ["The gradients are for atoms at rest. Vzz is the tensor's principal value of largest size. A coupling is the size of eQVzz/h, for the isotope's tabulated quadrupole moment Q (Stone, IAEA, INDC(NDS)-0833, 2021). A site's number counts its element's sites in the structure's order.", "The gradients are those of the magnetic state, whose order, uneven filling of the orbitals or slight distortion can give a site a gradient or an asymmetry that the structure's symmetry forbids. Where it makes a site's atoms differ, the largest is given. An NQR line leaves out the hyperfine field of that order, which would split it.", "The remaining notes are on the crystal's structure and ground state.", "In our tests on oxides, the gap in r²SCAN with a U missed measured ones by 0.5 eV on average, and was about as often too wide as too narrow.", "r²SCAN+U can choose the wrong magnetic order, or give one to a crystal that really has none."], "values": {"sites": {"Ba": {"Vzz_1e21_V_per_m2": 10.3, "asymmetry": 0.1, "isotope": "137Ba", "quadrupole_coupling_size_MHz": 58.7, "highest_NQR_line_MHz": 29.4}, "Mn1": {"Vzz_1e21_V_per_m2": -2.02, "asymmetry": 0.0, "Vzz_axis": "along c", "isotope": "55Mn", "quadrupole_coupling_size_MHz": 16.1, "highest_NQR_line_MHz": 4.84}, "Mn2": {"Vzz_1e21_V_per_m2": -2.02, "asymmetry": 0.0, "Vzz_axis": "along c", "isotope": "55Mn", "quadrupole_coupling_size_MHz": 16.1, "highest_NQR_line_MHz": 4.84}, "O1": {"Vzz_1e21_V_per_m2": -6.92, "asymmetry": 0.07, "isotope": "17O", "quadrupole_coupling_size_MHz": 4.28, "highest_NQR_line_MHz": 1.28}, "O2": {"Vzz_1e21_V_per_m2": -7.0, "asymmetry": 0.06, "isotope": "17O", "quadrupole_coupling_size_MHz": 4.33, "highest_NQR_line_MHz": 1.3}}}, "structure": {"cell": {"a": 9.906, "c": 4.868}, "sites": [["Ba", "6c", 0.3338, 0, 0], ["Mn", "2a", 0, 0, 0.1899], ["Mn", "4b", "1/3", "2/3", 0.2934], ["O", "6c", 0.1477, 0, 0.4378], ["O", "12d", 0.1856, 0.5188, 0.545]], "relaxed_in": "r²SCAN+U (U = 1.7 eV on Mn)", "starting_structure": "a calculated one from the Alexandria database"}, "ground_state": {"method": "r²SCAN+U", "program": "dft", "energy_above_hull_meV_per_atom": 0, "magnetic_order": "antiferromagnetic"}, "notes_on_the_results": {"notes": ["By Löwdin's projections, Mn1's d orbitals hold 5.06 electrons, and dxy + dx²−y² − (dxz + dyz)/2 − dz² is −0.01, with z along the axis of Vzz; Mn2's d orbitals hold 5.06 electrons, and dxy + dx²−y² − (dxz + dyz)/2 − dz² is −0.01, with z along the axis of Vzz. These counts move charge from anions to cations, so they compare only between sites with like neighbours, and to about 0.03 electron. A positive imbalance makes Vzz more positive, but uneven p orbitals, which aren't counted, often outweigh it."]}, "run_times": {"this_property": ["r²SCAN+U single point with electric field gradients (30 atoms, 128 k-points, spin-polarised): 44 s on 16 vCPUs (AMD EPYC).", "r²SCAN+U single point (30 atoms, 128 k-points, spin-polarised): 45 s on 16 vCPUs (AMD EPYC).", "Together these used 24 vCPU-minutes."]}}